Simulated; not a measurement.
{"series": "ZrO2 with 2n Ga on cation sites and n anion vacancies, in a cell of 32 formula units, as a (111) film at +2% strain", "what_changes": "the number n", "about": "These values are gathered from the members' own records, and the series may have further members that aren't given here. A pair of members is compared in the methods that have both. The methods disagree on it if two put it in opposite orders, each by more than any stated margin, and it's otherwise too close to tell if one is within that margin. Signs are counted likewise. A percentage is null where the mean size is within the margin. Agreement between methods doesn't show that they're right.", "quantities": [{"quantity": "the monoclinic (P2₁/c) phase's energy over that of the polar phase in the film's named orientation, in meV per formula unit"}, {"quantity": "the tetragonal (P4₂/nmc) phase's energy over that of the polar phase in the film's named orientation, in meV per formula unit"}, {"quantity": "the best-oriented polar phase's energy over that of the polar phase in the film's named orientation, in meV per formula unit"}, {"quantity": "the polar phase's gap, in eV", "methods_and_checks": ["DFT, from structures that the learned potential PET-MAD proposed. Each semilocal functional has its own relaxations, and any other method is a single point on those of r²SCAN+rVV10. A film is a bulk cell, strained from its own composition's stress-free polar phase. The gap counts a defect's level. The nearest checks against measurements follow. The HSE06 gap, against a film of Hf0.5Zr0.5O2: 6% too high on 1 value (mark 10%). This met our marks."], "agreement": {"margin": 0.03, "all methods": {"on_each_pair's_order": {"agree": 3, "disagree": 0}}, "r²SCAN against r²SCAN+rVV10": {"on_each_pair's_order": {"agree": 3, "disagree": 0}, "mean_difference": 0.0467, "mean_absolute_difference_as_percent_of_the_mean_size": 1.1}, "PBEsol against r²SCAN+rVV10": {"on_each_pair's_order": {"agree": 3, "disagree": 0}, "mean_difference": -0.47, "mean_absolute_difference_as_percent_of_the_mean_size": 11.4}, "HSE06 against r²SCAN+rVV10": {"on_each_pair's_order": {"agree": 3, "disagree": 0}, "mean_difference": 1.12, "mean_absolute_difference_as_percent_of_the_mean_size": 27.2}, "LDA against r²SCAN+rVV10": {"on_each_pair's_order": {"agree": 1, "disagree": 0}, "mean_difference": -0.475, "mean_absolute_difference_as_percent_of_the_mean_size": 11.4}}}, {"quantity": "the barrier to uniform reversal across the cation planes, in meV per formula unit"}, {"quantity": "the barrier on the lowest free path found, in meV per formula unit"}, {"quantity": "the polarisation that reverses across the cation planes, in μC/cm²", "methods_and_checks": ["DFT, from structures that the learned potential PET-MAD proposed. Each semilocal functional has its own relaxations, and any other method is a single point on those of r²SCAN+rVV10. A film is a bulk cell, strained from its own composition's stress-free polar phase. The nearest checks against measurements follow, for r²SCAN+rVV10. The polarisation by the tetragonal route, against spontaneous ones inferred from Y-doped HfO2 films: 12% off on 3 values (mark 20%). This met our marks. That polarisation, against √3 times the remanent one of (111) HfO2 films with Ce, Y or Zr: 2.1 times as large on 5 values (mark 20%); the changes are 46% off; 2 of 2 go the right way. This missed our marks. A remanent value counts only the part of a film that is polar and switches."]}]}